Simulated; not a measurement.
{"material": "amorphous Si₁₂Ge₈Te₈₀", "nominal_atomic_percent": {"Ge": 8.0, "Si": 12.0, "Te": 80.0}, "how_its_cells_were_made": "A learned potential (a NEP) cooled 6 melts of about 100 atoms (starting temperature 1200 K) at 0.7 K/ps, under 0.3 GPa, and another, PET-MAD, annealed them. VASP, in r²SCAN+rVV10 without spin, then relaxed each glass's atoms and volume at 0 K. The melts were cooled under a load, which was chosen to bring six trial glasses near their measured densities. So fast a quench leaves more disorder than a real glass has, and the composition may really crystallise or unmix.", "cell": "Number 4 of 6. One cell's values scatter about the glass's.", "atoms_in_the_cell": {"Ge": 8, "Si": 12, "Te": 80}, "structure": {"method": "A learned potential's quench, last relaxed in r²SCAN+rVV10 by our DFT code.", "cubic_cell_side_angstrom": 15.308, "positions_angstrom": {"Ge": [[13.27, 10.44, 7.47], [10.38, 11.59, 9.32], [12.77, 11.51, 3.73], [0.98, 15.09, 13.1], [8.37, 8.73, 11.3], [0.12, 4.24, 3.7], [8.12, 6.39, 8.3], [13.27, 1.49, 14.33]], "Si": [[14.15, 6.97, 1.26], [3.74, 13.32, 5.7], [6.35, 0.56, 12.45], [10.33, 14.59, 3.88], [8.47, 6.0, 2.17], [5.01, 8.06, 9.26], [13.09, 3.58, 11.53], [8.57, 14.53, 7.45], [4.47, 11.72, 3.04], [1.78, 8.4, 15.0], [4.62, 5.75, 8.89], [12.95, 4.02, 7.88]], "Te": [[10.8, 2.43, 14.31], [7.05, 0.14, 14.85], [6.43, 4.33, 13.43], [13.94, 5.26, 9.87], [3.33, 1.83, 3.01], [12.29, 1.42, 10.47], [1.29, 12.19, 10.09], [7.18, 0.98, 8.67], [6.74, 4.65, 9.71], [2.6, 4.45, 2.85], [5.08, 12.79, 7.83], [3.76, 12.08, 0.63], [10.71, 14.07, 8.69], [4.91, 13.88, 11.82], [4.0, 9.53, 14.87], [10.44, 10.46, 3.0], [3.25, 2.12, 6.65], [14.39, 2.01, 4.58], [8.09, 9.42, 0.15], [4.6, 7.78, 3.24], [8.93, 12.82, 2.75], [4.57, 5.17, 6.41], [3.22, 7.5, 5.6], [6.79, 8.5, 7.52], [12.41, 13.74, 5.0], [10.85, 13.5, 15.22], [14.72, 14.1, 9.44], [12.06, 11.09, 15.22], [8.74, 7.2, 4.43], [14.89, 12.49, 7.12], [10.56, 1.01, 2.03], [12.45, 5.67, 6.03], [10.81, 2.96, 8.61], [14.15, 9.2, 9.59], [14.23, 11.49, 1.54], [8.02, 11.24, 10.44], [13.59, 14.69, 12.83], [1.6, 12.44, 12.82], [14.89, 3.24, 13.27], [5.26, 14.02, 3.8], [6.99, 12.75, 14.34], [13.85, 0.61, 1.45], [9.4, 12.35, 12.91], [1.11, 7.97, 8.28], [14.1, 9.68, 5.07], [5.84, 8.2, 11.65], [10.73, 3.29, 3.54], [1.3, 1.02, 10.51], [5.48, 4.04, 0.72], [8.94, 5.05, 6.18], [7.53, 12.34, 6.68], [9.65, 8.26, 13.51], [10.69, 10.27, 7.11], [10.01, 7.28, 9.86], [9.18, 0.76, 5.54], [2.86, 1.17, 0.36], [2.54, 11.33, 4.63], [5.81, 1.5, 5.86], [4.78, 2.52, 12.19], [1.92, 7.11, 11.4], [12.22, 11.12, 11.02], [12.21, 7.72, 2.82], [2.63, 4.79, 10.11], [3.23, 9.79, 8.65], [15.28, 9.59, 13.65], [10.65, 6.38, 0.94], [3.7, 0.01, 9.7], [6.26, 9.99, 3.5], [1.02, 7.96, 2.08], [14.0, 4.49, 1.53], [7.93, 3.56, 2.37], [11.07, 4.61, 12.64], [2.61, 6.24, 14.03], [14.79, 2.35, 7.28], [8.51, 0.78, 11.25], [15.15, 6.1, 5.5], [13.63, 7.35, 14.13], [6.71, 6.96, 0.59], [0.92, 14.57, 0.85], [1.88, 14.91, 6.19]]}}, "density": {"method": "The volume that VASP's r²SCAN+rVV10 gave after the learned potential's quench.", "known_error": "It was about 4% under the measured density in 32 chalcogenide glasses and films.", "g_per_cm3": 5.15}, "thermal_conductivity": {"method": "Calculated by the harmonic theory of Allen and Feldman, in r²SCAN+rVV10 without spin, by our plane-wave PAW DFT code. That relaxed the cell's atoms again at its volume, to 0.003 eV/Å, and found its force constants by perturbation theory, at 300 eV and Γ. They were interpolated to 4×4×4 wavevectors. The long-ranged forces of the Born charges are left out in this cell, where the filled and empty levels at that k-point, which may be a defect's, lie within 0.5 eV, and the levels there are smeared by 0.05 eV. A mode's diffusivity sums its couplings to the others by the heat flux, and we gave that sum's delta function a Gaussian's standard deviation of 0.27 meV, which is four spacings of the lower half of the modes. The modes have Bose–Einstein statistics, and the structure is frozen at every temperature. Anharmonicity, the long free paths of sound waves, any electrons' heat and a film's interfaces are left out.", "known_error": "It usually reads low, and it failed its check on changes. For about 35 chalcogenide glasses and films at room temperature, it gave a median of about 0.75 of the measured value, and 0.6 to 1.15 for eight in ten. Most bulk selenides read about 0.7, as did Ge₂Sb₂Te₅, the best-measured film, while one laboratory's films and two Te-rich glasses mostly read high. It followed the changes among bulk Ge–Ga–Se glasses, but among like tellurides it did worse than assuming none. Other temperatures are unchecked, and many such glasses soften or crystallise below 600 K.", "at_300_k_w_per_m_k": 0.116, "along_x_y_and_z_at_300_k_w_per_m_k": [0.108, 0.101, 0.138], "by_temperature_w_per_m_k": {"100 K": 0.111, "150 K": 0.114, "200 K": 0.115, "250 K": 0.115, "300 K": 0.116, "400 K": 0.116, "500 K": 0.116, "600 K": 0.116}}, "run_times": ["r²SCAN+rVV10 relaxation, perturbation theory and Allen–Feldman sums in our DFT code (100 atoms): 5,270 s on 16 vCPUs (Intel Xeon)."]}